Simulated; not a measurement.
{"formula": "K2BiUO6", "space_group": "P4/m", "property": "effective masses", "method": {"name": "r²SCAN without spin–orbit coupling or phonons, as the bare bands' conductivity masses, averaged over each edge's carriers at 300 K", "program": "The DFT code and BoltzTraP2 26.3.1", "known_error": "We have no test on f bands, whose masses depend strongly on the functional."}, "notes": ["A carrier's mass is the harmonic mean over directions.", "The distance to the next band is the least at one k-point, among the states within 0.1 eV of the edge.", "In reality an actinide's 5f bands are much changed by spin–orbit coupling and by correlation, which are left out, so the figures for any edge that is made of them are only a rough guide.", "The remaining notes are on the crystal's structure and ground state.", "Where empty 5f levels set the gap, that in r²SCAN can be far narrower than a hybrid functional's, and we haven't tested it against measurement."], "caution": "Some of these results are doubtful; see the notes after them.", "structure": {"cell": {"a": 6.038, "c": 8.623}, "sites": [["K", "4i", 0, 0.5, 0.2442], ["Bi", "1a", 0, 0, 0], ["Bi", "1d", 0.5, 0.5, 0.5], ["U", "1b", 0, 0, 0.5], ["U", "1c", 0.5, 0.5, 0], ["O", "2g", 0, 0, 0.2409], ["O", "2h", 0.5, 0.5, 0.2291], ["O", "4j", 0.2474, 0.2536, 0], ["O", "4k", 0.1916, 0.7271, 0.5]], "relaxed_in": "r²SCAN", "starting_structure": "a calculated one from the Alexandria database"}, "values": {"electron_mass_mₑ": 3.0, "electron_masses_by_direction_mₑ": {"in the ab plane": 6.6, "along c": 1.4}, "electron_density_of_states_mass_mₑ": 3.5, "effective_density_of_conduction_states_at_300_K_per_cm3": 1.7e+20, "conduction_bottom_at": "M", "distance_to_the_next_conduction_band_eV": 0.16, "hole_mass_mₑ": 2.6, "hole_masses_by_direction_mₑ": {"in the ab plane": 1.9, "along c": 18}, "hole_density_of_states_mass_mₑ": 5.7, "effective_density_of_valence_states_at_300_K_per_cm3": 3.4e+20, "valence_top_at": "R", "distance_to_the_next_valence_band_eV": 0.73}, "ground_state": {"method": "r²SCAN", "program": "dft", "energy_above_hull_meV_per_atom": 4, "magnetic_order": "none"}, "notes_on_the_results": {"notes": ["The gap of these bands, 1.11 eV, is well under HSE06's with spin–orbit coupling, 1.86, so their edges may be other states than the real ones, or have other shapes."]}, "run_times": {"this_property": ["r²SCAN single point with band energies, 5 runs (20 atoms, 36 k-points): from 9 s (bands at 35 k-points) to 43 s (bands at 320 k-points) on 16 vCPUs (Intel Xeon), summing to 2.2 min.", "BoltzTraP2, band interpolation and Boltzmann transport (20 atoms, 3 bands, 491 irreducible k-points): 4 s on 4 vCPUs (AMD EPYC).", "Together these used 36 vCPU-minutes."]}}